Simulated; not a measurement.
{"formula": "RbKSiSe3", "space_group": "C2/m", "property": "band gap", "method": {"name": "HSE06, without phonons or spin–orbit coupling, but for the values that name the coupling", "program": "dft", "known_error": "In our tests on 150 semiconductors to which it gave 1 to 4 eV, HSE06 missed the measured gap by 0.3 eV on average, and was up to about 1 eV too narrow in ionic ones."}, "notes": ["Coordinates of k are in the reciprocal axes of the conventional cell."], "values": {"band_gap_eV": 2.84, "gap_type": "indirect", "valence_top_at": "Γ", "conduction_bottom_at": "zone-boundary point k = (1, 0, −0.5)", "least_direct_gap_eV": 2.94, "least_direct_gap_at": "zone-boundary point k = (1, 0, −0.5)", "band_gap_with_spin_orbit_eV": 2.84}, "structure": {"cell": {"a": 13.546, "b": 6.979, "c": 9.805, "beta": 125.83}, "sites": [["Rb", "4i", 0.1954, 0, 0.8186], ["K", "4i", 0.4152, 0, 0.6324], ["Si", "4i", 0.121, 0, 0.1864], ["Se", "4g", 0, 0.2483, 0], ["Se", "4i", 0.1164, 0, 0.4083], ["Se", "4i", 0.303, 0, 0.2348]], "relaxed_in": "r²SCAN+rVV10", "starting_structure": "a calculated one from the Open Quantum Materials Database"}, "ground_state": {"method": "r²SCAN+rVV10", "program": "dft", "energy_above_hull_meV_per_atom": 0, "band_gap_eV": 2.25, "magnetic_order": "none"}, "notes_on_the_results": {"notes": ["Spin–orbit coupling doesn't change the gap in r²SCAN on this structure, and so is taken not to change HSE06's."]}, "run_times": {"this_property": ["HSE06 single point with band energies (12 atoms, 30 k-points, bands at 5 k-points): 26 s on 16 vCPUs (Intel Xeon).", "r²SCAN single point, 2 runs (12 atoms): 10 s (30 k-points) and 19 s (108 k-points) on 4 vCPUs (AMD EPYC).", "r²SCAN single point with band energies (12 atoms, 30 k-points, bands at 62 k-points): 10 s on 16 vCPUs (AMD EPYC).", "r²SCAN single point with band energies (12 atoms, 30 k-points, bands at 11 k-points): 12 s on 4 vCPUs (AMD EPYC).", "r²SCAN+SOC single point with band energies (12 atoms, 30 k-points, with a search for the band edges over many further k-points): 19 s on 16 vCPUs (AMD EPYC).", "Together these used 17 vCPU-minutes.", "Of these, the runs added for a study of the band edges with spin–orbit coupling (methods run: r²SCAN, r²SCAN+SOC) used 10 vCPU-minutes.", "A calculation may also rest on runs that weren't added for it."]}}